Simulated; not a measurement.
{"series": "Capture at the levels of Al_Zr–C_O in Hf₀.₅Zr₀.₅O₂ in hafnia's polar orthorhombic form, with Hf and Zr in alternate (001) planes", "what_changes": "the charge", "about": "These values are gathered from the members' own records, and the series may have further members that aren't given here. A pair of members is compared in the methods that have both. The methods disagree on it if two put it in opposite orders, each by more than any stated margin, and it's otherwise too close to tell if one is within that margin. Signs are counted likewise. A percentage is null where the mean size is within the margin. Agreement between methods doesn't show that they're right.", "quantities": [{"quantity": "the level above the valence band, in eV", "methods_and_checks": ["DFT, in supercells of 120 to 224 sites, with the screened hybrid HSE06, r²SCAN with 1/ε∞ of exact exchange (DD-r²SCAN), the middle-range hybrid HISS and plain r²SCAN. Each has its own band edges and its own curves, along the line between the two charges' minima. A small v is a vacancy. HSE06's levels passed their lab check, missing 55 measured ones, mostly in Si, Ge and GaN, by 0.13 eV on average (10% of the gap), while HISS's and r²SCAN's failed it. HSE06's differences within a host missed by 0.14 eV, nearly their own mean size, its only three in oxides were about 0.4 eV too shallow, and no gate oxide or silicon nitride was checked."], "members": [{"member": "(+3/+2)", "note": "It lies on site 1 of O's 4 kinds (1 Hf and 2 Zr at a mean 2.11 Å in the crystal). Its own record has further notes. In Al_Zr–C_O(+3), Al has left its site. In Al_Zr–C_O(+3), C has left its site. In Al_Zr–C_O(+2), C has left its site.", "HSE06": 3.38, "DD-r²SCAN": 3.63, "HISS": 3.91, "r²SCAN": 2.48}, {"member": "(-2/-3)", "note": "It lies on site 3 of O's 4 kinds (2 Hf and 2 Zr at a mean 2.19 Å in the crystal). -2 is never the stable charge. Its own record has further notes.", "HSE06": 3.56, "DD-r²SCAN": 4.03, "HISS": 4.32, "r²SCAN": 2.83}], "agreement": {"margin": 0.03, "all methods": {"on_each_member's_sign": {"disagree": 0}, "on_each_pair's_order": {"disagree": 0}}, "DD-r²SCAN against HSE06": {"on_each_member's_sign": {"disagree": 0}, "on_each_pair's_order": {"disagree": 0}, "mean_difference": 0.36, "mean_absolute_difference_as_percent_of_the_mean_size": 10.4, "mean_absolute_difference_in_changes_between_members_as_percent_of_their_mean_size": 122.2}, "HISS against HSE06": {"on_each_member's_sign": {"disagree": 0}, "on_each_pair's_order": {"disagree": 0}, "mean_difference": 0.645, "mean_absolute_difference_as_percent_of_the_mean_size": 18.6, "mean_absolute_difference_in_changes_between_members_as_percent_of_their_mean_size": 127.8}, "r²SCAN against HSE06": {"on_each_member's_sign": {"disagree": 0}, "on_each_pair's_order": {"disagree": 0}, "mean_difference": -0.815, "mean_absolute_difference_as_percent_of_the_mean_size": 23.5, "mean_absolute_difference_in_changes_between_members_as_percent_of_their_mean_size": 94.4}}}, {"quantity": "the mean of the two charges' relaxation energies, in eV", "methods_and_checks": ["DFT, in supercells of 120 to 224 sites, with the screened hybrid HSE06, r²SCAN with 1/ε∞ of exact exchange (DD-r²SCAN), the middle-range hybrid HISS and plain r²SCAN. Each has its own band edges and its own curves, along the line between the two charges' minima. A small v is a vacancy. These missed their lab check: 20 in HSE06, mostly in GaN, were too large by 0.17 eV on average (53% of their mean), as an offset and not a factor, though changes within a host were good to 28%."], "members": [{"member": "(+3/+2)", "note": "It lies on site 1 of O's 4 kinds (1 Hf and 2 Zr at a mean 2.11 Å in the crystal). Its own record has further notes. In Al_Zr–C_O(+3), Al has left its site. In Al_Zr–C_O(+3), C has left its site. In Al_Zr–C_O(+2), C has left its site.", "HSE06": 1.54, "DD-r²SCAN": 1.62, "HISS": 1.7, "r²SCAN": 1.45}, {"member": "(-2/-3)", "note": "It lies on site 3 of O's 4 kinds (2 Hf and 2 Zr at a mean 2.19 Å in the crystal). -2 is never the stable charge. Its own record has further notes.", "HSE06": 1.06, "DD-r²SCAN": 1.08, "HISS": 1.13, "r²SCAN": 0.99}], "agreement": {"margin": 0.03, "all methods": {"on_each_member's_sign": {"disagree": 0}, "on_each_pair's_order": {"disagree": 0}}, "DD-r²SCAN against HSE06": {"on_each_member's_sign": {"disagree": 0}, "on_each_pair's_order": {"disagree": 0}, "mean_difference": 0.05, "mean_absolute_difference_as_percent_of_the_mean_size": 3.8, "mean_absolute_difference_in_changes_between_members_as_percent_of_their_mean_size": 12.5}, "HISS against HSE06": {"on_each_member's_sign": {"disagree": 0}, "on_each_pair's_order": {"disagree": 0}, "mean_difference": 0.115, "mean_absolute_difference_as_percent_of_the_mean_size": 8.8, "mean_absolute_difference_in_changes_between_members_as_percent_of_their_mean_size": 18.8}, "r²SCAN against HSE06": {"on_each_member's_sign": {"disagree": 0}, "on_each_pair's_order": {"disagree": 0}, "mean_difference": -0.08, "mean_absolute_difference_as_percent_of_the_mean_size": 6.2, "mean_absolute_difference_in_changes_between_members_as_percent_of_their_mean_size": 4.2}}}, {"quantity": "the classical barrier to capturing an electron, in eV, where the level is in the gap and the curves give one under 2.5", "methods_and_checks": ["DFT, in supercells of 120 to 224 sites, with the screened hybrid HSE06, r²SCAN with 1/ε∞ of exact exchange (DD-r²SCAN), the middle-range hybrid HISS and plain r²SCAN. Each has its own band edges and its own curves, along the line between the two charges' minima. A small v is a vacancy. These missed their lab check: half of 16 in HSE06 were 0.12 to 2.3 eV where the measured activation energy is under 0.09, so a high one doesn't show that the real capture is slow."], "members": [{"member": "(+3/+2)", "note": "It lies on site 1 of O's 4 kinds (1 Hf and 2 Zr at a mean 2.11 Å in the crystal). Its own record has further notes. In Al_Zr–C_O(+3), Al has left its site. In Al_Zr–C_O(+3), C has left its site. In Al_Zr–C_O(+2), C has left its site. DD-r²SCAN's, HISS's and r²SCAN's rest on an extended curve."}, {"member": "(-2/-3)", "note": "It lies on site 3 of O's 4 kinds (2 Hf and 2 Zr at a mean 2.19 Å in the crystal). -2 is never the stable charge. Its own record has further notes."}]}, {"quantity": "the classical barrier to capturing a hole, in eV, where the level is in the gap and the curves give one under 2.5", "methods_and_checks": ["DFT, in supercells of 120 to 224 sites, with the screened hybrid HSE06, r²SCAN with 1/ε∞ of exact exchange (DD-r²SCAN), the middle-range hybrid HISS and plain r²SCAN. Each has its own band edges and its own curves, along the line between the two charges' minima. A small v is a vacancy. These missed their lab check: half of 16 in HSE06 were 0.12 to 2.3 eV where the measured activation energy is under 0.09, so a high one doesn't show that the real capture is slow."], "members": [{"member": "(+3/+2)", "note": "It lies on site 1 of O's 4 kinds (1 Hf and 2 Zr at a mean 2.11 Å in the crystal). Its own record has further notes. In Al_Zr–C_O(+3), Al has left its site. In Al_Zr–C_O(+3), C has left its site. In Al_Zr–C_O(+2), C has left its site."}, {"member": "(-2/-3)", "note": "It lies on site 3 of O's 4 kinds (2 Hf and 2 Zr at a mean 2.19 Å in the crystal). -2 is never the stable charge. Its own record has further notes. DD-r²SCAN's rests on an extended curve."}]}]}